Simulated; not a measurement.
{"formula": "SrBiO3", "space_group": "P2_1/c", "property": "point defect", "of": {"defect": "Cl on O's site", "site": ["O", "4e", 0.3419, 0.0417, 0.2376]}, "method": {"name": "HSE06 supercell at one k-point, with the atoms held where r²SCAN left them after a search in PBEsol, and corrected for its size", "program": "VASP 6.6.1, with our DFT code for the band gap and the permittivities, and pydefect 0.10.1 for the correction", "known_error": "Twenty donors' levels were 0.13 eV from measured ones on average, but the eight deeper than 0.1 eV were 0.3 off and the worst 1.2."}, "notes": ["Only the nearest neighbours are listed, so longer bonds may be left out.", "The remaining notes are on the crystal's structure and ground state.", "With spin–orbit coupling a gap in r²SCAN is usually too narrow, so it needn't be nearer the real one than the gap without."], "caution": "Some of these results are doubtful; see the notes after them.", "values": {"host_band_gap_eV": 1.19, "stable_charges": null, "transition_levels": [{"charges": "+1/-1", "above_valence_band_eV": null, "below_conduction_band_eV": null}]}, "structure": {"cell": {"a": 5.947, "b": 6.128, "c": 10.363, "beta": 124.94}, "sites": [["Sr", "4e", 0.2366, 0.0502, 0.7507], ["Bi", "2a", 0, 0, 0], ["Bi", "2d", 0.5, 0, 0.5], ["O", "4e", 0.1298, 0.2154, 0.4413], ["O", "4e", 0.2345, 0.6932, 0.4476], ["O", "4e", 0.3419, 0.0417, 0.2376]], "relaxed_in": "r²SCAN", "starting_structure": "a measured one from the Crystallography Open Database"}, "ground_state": {"method": "r²SCAN", "program": "our DFT code", "energy_above_hull_meV_per_atom": 0, "magnetic_order": "none"}, "notes_on_the_results": {"notes": ["Charges from +1 to −1 were calculated, in a supercell of 80 atoms whose images lie 11.9 Å apart. There, at one mean-value k-point, away from Γ, VASP relaxed eleven defect structures with PBEsol, and then, with r²SCAN, the best at each charge that the defect held. A relaxation stops, often at its first step in the second functional, once it is predicted to gain under 4 meV more in the first or 8 meV in the second, and that gain is counted. One that runs out of steps may have up to 50 meV left. The size correction (after Kumagai and Oba) uses a static permittivity of 26 to 37 by axis. Of three sites it is on the one that is lowest at a charge of +1, by 0.05 and 0.22 eV in PBEsol. Its other charges were started only there, and on another site its levels may differ.", "VASP then ran HSE06 on two of the defect's structures and on the perfect cell, with the atoms held. Those are the states that were stable in r²SCAN or might become so, and the hybrid hasn't tested any other charge. The valence-band top is the perfect cell's highest level, moved by r²SCAN's step from its k-point to the true top, and the gap of 1.2 eV is HSE06's by our DFT code. These values leave out spin–orbit coupling, which narrows the ground state's gap by 0.10 eV.", "As the Fermi level rises through the gap, the defect's charge seems to go from +1 to −1. (+1/−1) isn't settled: at a charge of 0, not every starting structure settled in the search for a distortion that traps its electron. Whatever that state's energy, the charges +1 and −1 cross 0.85 eV above the valence-band top and 0.34 eV below the conduction-band bottom, so the donor level is at least that deep. The charge of −1 may not be stable at all, since the state at a charge of 0 may lie lower.", "Counting from the valence-band top, the study from r²SCAN's energies, in the same gap, has (+1/−1) unsettled at 0.89 eV.", "At a charge of +1, it has 2 Bi at 2.60 to 2.71 Å, 2 Sr at 2.70 to 2.91 Å and 1 O at 3.12 Å, where O had 2 Bi at 2.13 to 2.33 Å, 2 Sr at 2.50 to 2.60 Å and 1 O at 2.97 Å, and lies 0.3 Å off the site. At a charge of −1, it has 2 Sr at 2.63 to 2.82 Å, 2 Bi at 2.74 Å and 3 O at 3.03 to 3.18 Å, where O had 2 Bi at 2.13 to 2.33 Å, 2 Sr at 2.50 to 2.60 Å and 2 O at 2.97 to 3.20 Å, and lies 0.7 Å off the site.", "Not every starting structure settled in the search for a distortion that traps an electron at a charge of +1, so a lower state at a charge of 0 may have been missed.", "The remaining notes are on the crystal's structure and ground state.", "Learned potentials relaxed some other structures of this formula and put them higher, and DFT didn't calculate them, so one may still be lower.", "At its size, the gap in r²SCAN is typically 20 to 40% too narrow, by our tests, and can be under half the real one."]}, "run_times": {"this_property": ["Our DFT code, r²SCAN single point (20 atoms, 126 k-points): 7 s on 16 vCPUs (AMD EPYC).", "Our DFT code, HSE06 single point with band energies (20 atoms, 60 k-points, bands at 6 k-points): 3.0 min on 16 vCPUs (AMD EPYC).", "Our DFT code, r²SCAN single point with band energies (20 atoms, 75 k-points, bands at 4 k-points): 14 s on 4 vCPUs (AMD EPYC).", "Our DFT code, r²SCAN DFPT Γ-point phonons, permittivity and Born charges with their ground state (20 atoms, 72 k-points, further k-points of its own for the field's response): 92 s on 16 vCPUs (AMD EPYC).", "pydefect, finite-size charge corrections, 12 runs: 2 to 4 s each on 4 vCPUs (AMD EPYC), summing to 34 s.", "Its runs, timed or not, include those on the perfect crystal, and the semilocal search for the defect's structures."]}}